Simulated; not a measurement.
{"formula": "Zn2Co3O8", "space_group": "P-1", "property": "refractive index and optical absorption", "method": {"name": "r²SCAN+U by independent particles, moved to HSE06's gap, without excitons, local fields, phonons or spin–orbit coupling", "program": "dft", "known_error": "We have no test on magnets, and in our tests on 54 other crystals with direct gaps over 1.2 eV, it missed the refractive index measured below the gap by 3% on average."}, "notes": ["In a magnet one shift for all transitions is crude, and those within an ion's own shell, which colour many such crystals, are missing.", "The onsets share the error of HSE06's gap. In our tests on 44 magnetic insulators of 3d metals, HSE06 missed the measured gap, mostly an edge of absorption, by 0.7 eV on average, and was usually too wide.", "The remaining notes are on the crystal's structure and ground state.", "In our tests on oxides, the gap in r²SCAN with a U missed measured ones by 0.5 eV on average, and was about as often too wide as too narrow.", "r²SCAN+U can choose the wrong magnetic order, or give one to a crystal that really has none.", "With a U, an order of the d orbitals can distort a crystal far more than it really does."], "values": {"refractive_index_at_long_wavelengths": 2.73, "electronic_permittivity": 7.46, "refractive_index_at_589_nm": 3.22, "refractive_index_at_589_nm_by_polarisation": {"at 8° from b": 2.88, "at 19° from a": 3.18, "at 38° from c": 3.57}, "birefringence_at_long_wavelengths": 0.387, "birefringence_at_589_nm": 0.696, "abbe_number": null, "onset_of_direct_absorption_at_1_per_μm_eV": 2.17, "onset_above_band_gap_eV": 0.02, "onset_of_direct_absorption_at_10_per_μm_eV": 2.45, "direct_absorption_at_589_nm_per_μm": 0, "efficiency_of_an_ideal_solar_cell_0.5_μm_thick_by_direct_absorption_percent": 18.7}, "structure": {"cell": {"a": 4.837, "b": 5.535, "c": 5.595, "alpha": 60.89, "beta": 89.37, "gamma": 78}, "sites": [["Zn", "2i", 0.1163, 0.5798, 0.705], ["Co", "1a", 0, 0, 0], ["Co", "2i", 0.4946, 0.999, 0.2539], ["O", "2i", 0.1271, 0.2226, 0.6646], ["O", "2i", 0.1298, 0.2249, 0.1171], ["O", "2i", 0.3814, 0.797, 0.0938], ["O", "2i", 0.4095, 0.7898, 0.5938]], "relaxed_in": "r²SCAN+U (U = 2.3 eV on Co)", "starting_structure": "a calculated one from the Materials Project"}, "ground_state": {"method": "r²SCAN+U", "program": "dft", "energy_above_hull_meV_per_atom": 148, "magnetic_order": "antiferromagnetic"}, "notes_on_the_results": {"notes": ["Every transition is moved up by 1.07 eV, which makes the least direct gap 2.17 eV, as in HSE06. That is also its band gap, to within 0.02 eV.", "The transition across r²SCAN+U's least direct gap is weak: its Kane energy 2|p|²/m is 0.05 eV, as a mean over polarisations. No transition at that point up to 3.0 eV higher has a mean Kane energy of 1 eV.", "Some polarisation reaches 1 per μm at 2.17 eV, and at 2.41 eV all of them do, a spread of 0.24 eV. The first polarisation lies at 50° from b and the last at 45° from a, 73° apart.", "Up to 9 eV, the mean ε₂, smoothed by 0.1 eV, has peaks of 5.7 at 2.7 eV and 10 at 4.7 eV.", "The mean index rises by 0.5019 from 656 to 486 nm, for an Abbe number of 4.4, which doesn't count, since the crystal absorbs at or near those wavelengths.", "Sunlight (AM1.5G) offers 11.5 mA/cm² above the band gap of 2.15 eV, of which a film 500 nm thick on a mirror, with no reflection at its front, absorbs 11.0. With only the radiative loss of a perfect absorber with that gap, a film's efficiency would be 18.7%.", "The remaining notes are on the crystal's structure and ground state.", "The crystal's relaxation began in space group C2/m with 13 atoms in the primitive cell, and didn't keep that symmetry.", "Another structure of this formula, one from the Materials Project in space group P6_3mc, lies 35 meV per atom below the crystal."]}, "run_times": {"this_property": ["HSE06 single point with band energies (26 atoms, 36 k-points, bands at 10 k-points, spin-polarised): 92 s on 16 vCPUs (AMD EPYC).", "r²SCAN+U single point with independent-particle optics (26 atoms, 168 k-points, 216 bands, k·p interpolation between the k-points, spin-polarised): 2.9 min on 16 vCPUs (AMD EPYC).", "r²SCAN+U single point with independent-particle optics (26 atoms, 168 k-points, 1 k-point for the optics, 62 empty bands, spin-polarised): 4.3 min on 16 vCPUs (AMD EPYC).", "Together these used 2.3 vCPU-hours."]}}